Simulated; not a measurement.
{"title": "Selective deposition: the packing of a layer of nPrCOOH [butanoic acid] on amorphous SiO₂ with 4.1 OH per nm²", "series": [{"series": "Selective deposition: a layer of nPrCOOH [butanoic acid] on each surface", "what_changes": "the surface"}, {"series": "Selective deposition: a layer of each inhibitor on amorphous SiO₂ with 4.1 OH per nm²", "what_changes": "the inhibitor"}], "layer": "a layer of C₄H₇O₂ from nPrCOOH, held by O–Si bonds, in place of some of the face's OH", "equation": "nPrCOOH + OH* → C₄H₇O₂* + H₂O", "notation": "A star marks what is bound to the surface.", "method": {"slab": "The slab was cut from a glass that the learned potential PET-MAD-S 1.6 quenched from the melt, and that r²SCAN+rVV10 relaxed to zero stress. Its lower part is held, and the cut bonds there are capped with H or OH. That potential chose which silanols to condense, and annealed the top, and r²SCAN+rVV10 then chose among several forms. For this record DFT relaxed all but the 34 held atoms of the slab's 101 (Si₂₉H₁₂O₆₀), in a periodic cell of 12.05 by 12.04 Å at 91° (1.45 nm²) that is 30 Å high.", "dft": "Plane-wave PAW DFT, with a cutoff of 540 eV (around which the plane waves fade out), the Γ point alone, Gaussian smearing of 0.01 eV and a dipole correction. Each gas is one molecule in a box, at the same cutoff. Structures were converged on r²SCAN+rVV10's own forces, nearly always to 0.04 eV/Å, and to 0.1 unless a doubt says otherwise, by our optimiser, in which a learned potential only chooses the next point. Each energy is then a single point with a search for lower electronic states, magnetic ones included. The values in HSE06-D3(BJ), optB88-vdW, rev-vdW-DF2 and ωB97M-V are such single points on r²SCAN+rVV10's structures, and not those methods' own minima or saddles.", "form": "Its form is the product of a first reaction on the clean face: condensation of its O–H with the face's O–H group. Our rule on r²SCAN+rVV10's rates picked it as the likeliest to last, of the forms that were calculated.", "search": "Molecules were added one at a time, from 477 starts in all, which the potential PET-MAD (PET-MAD-S 1.6, learned from r²SCAN without spin), with D3(BJ) added, relaxed and ranked. In that search each took the lowest site that was left, and the earlier ones kept theirs, though DFT may have preferred other sites at each coverage. The best were also annealed from 450 K with a second learned potential. At each listed coverage DFT took a few steps from the best few of each search, and relaxed the lowest. A lower packing may exist."}, "known_errors": ["This method's transition states missed our check against measurements: r²SCAN+rVV10 put 18 of 19, mostly of small molecules on silicon and metals, lower against the gas than experiments do, and was off by 0.38 eV on average (76% of their mean size, or 3.7 decades in a rate at 250 °C), and rev-vdW-DF2 by 0.30 eV (59%). A second check judged r²SCAN+rVV10's mean errors by pass marks that we fixed beforehand. Its measurements are mostly of small molecules, and its desorptions mostly of weakly bound ones, near 200 K. The 55 free-energy barriers to desorption from metals were 22% off, mostly too high, which passes, but is no better than guessing one value for all (rev-vdW-DF2 was 30% off, mostly too low, and misses). Without Au and Ag r²SCAN+rVV10's error is 32%, which would miss. The 31 on bare oxides and graphite were 18% off, which passes (rev-vdW-DF2 was 29% off, and misses). The 20 prefactors of desorption were 1.5 decades off, mostly too high, which only just passes, but is no better than guessing one value for all. The 16 free-energy barriers to a first reaction on metals were 26% off, mostly too low, which misses (rev-vdW-DF2 was 26% off, mostly too low, and misses). The 14 free-energy barriers to a layer's decomposition on metals were 51% off, mostly too high, which misses, and is no better than guessing one value for all (rev-vdW-DF2 was 50% off, and misses). The worst was four times too high, in a perfect layer that left its fragments no free site, and 3 more layers gave no value. The 10 chances that a precursor reacts at a collision were 4.2 decades off, too high in 8, which misses, and is no better than guessing one value for all (rev-vdW-DF2 was 4.0 decades off, too high in 8, and misses). About half of those references are our estimates from the dose that saturates a face, whereas the calculation is for its best site. The 12 chances that H₂ or CH₄ reacts at a collision with a metal were 1.6 decades off, too high in 12, which passes (rev-vdW-DF2 was 1.0 decades off, too high in 10, and passes). The 43 full layers' densities were 27% off, which misses. On metals the outcome was right for 42 of 43 molecules that react on heating, and 18 of 27 that leave whole, which misses. Another 5 of its slowest cases hadn't ended. No rate was checked for a precursor of Mo, Ru or Hf, on a native oxide, or for any precursor on a layer.", "Of 30 random early layers that were searched again, twice as hard and from another seed, 28 (nine on conductors) were compared in r²SCAN+rVV10, as the other two had since been given another form. The full layer's count changed in 10 (36%), by one molecule in seven and by two in three, so its density is rough. At the same coverage the mean energy of adding moved by 0.05 eV on average (4% of its mean size), either way. The first molecule's moved by over 0.1 eV in five, and by 0.69 eV (32%) at most.", "This is one patch of 1.5 nm² of one glass, whose sites differ from each other and from other patches'. It has strained small rings, and hollows about 5 Å deep.", "Every molecule takes one form, that of the first on the clean face, and counts only if it lies about as close to the face as that. Later reactions, such as further bonds to the face or cross-links, are left out, as are the barriers to adding each molecule. The cell holds a whole number of molecules, so the density comes in steps of 0.69 per nm². A real layer has disorder and gaps that so small a cell can't show.", "Energies are electronic ones, extrapolated to no smearing, with no zero-point, thermal or entropy terms and no spin–orbit coupling. They hold for this slab and coverage, and the slab's size wasn't varied for this case.", "These are calculated steps on ideal slabs, and no forecast of whether or where a film grows, even where the methods agree. A rule that we built on such steps called 22 of 50 published cases of selective deposition rightly (44%), where always saying “no selectivity” gets 25.", "The SiO₂ slab isn't in its lowest form. The values here count from the slab as it was prepared, unless they say otherwise."], "coverages": {"about": "An energy of adding is the equation's, for each molecule that was added since the row before, and is negative where that is favourable. Heights are those of each molecule's top atom above the clean face's four highest heavy atoms. The hidden share and the widest opening (a circle's diameter) are of the molecules' van der Waals spheres, seen from straight above. The spacing is the mean distance to the nearest molecule's foot. Charges are Bader's, for each molecule's largest fragment. All but the energies are r²SCAN+rVV10's.", "in_order": [{"molecules": 0, "per_nm2": 0.0, "protons_on_the_face": {"O–H": 6}, "dipole_e_Å": -0.49, "levels_from_the_vacuum_eV": {"highest_filled": -8.16, "lowest_empty": -1.93}}, {"molecules": 1, "per_nm2": 0.7, "energy_of_adding_eV": {"r²SCAN+rVV10": -0.29, "rev-vdW-DF2": -0.31, "optB88-vdW": -0.46, "HSE06-D3(BJ)": -0.38, "ωB97M-V": -0.34}, "bonds_to_the_face": {"O–Si": {"for_each_molecule": 1.0, "mean_Å": 1.66}}, "hydrogen_bonds": {"the face's O–H to its O": {"for_each_molecule": 1.0, "mean_Å": 1.72}}, "heights_Å": [2.0], "spacing_Å": 12.0, "hidden_share": 0.21, "widest_opening_Å": 9.4, "charge_e": -0.82, "protons_on_the_face": {"O–H": 5}, "dipole_e_Å": -0.53, "levels_from_the_vacuum_eV": {"highest_filled": -7.79, "lowest_empty": -1.94}}, {"molecules": 2, "per_nm2": 1.4, "bonds_to_the_face": {"O–Si": {"for_each_molecule": 1.0, "mean_Å": 1.67}}, "hydrogen_bonds": {"the face's O–H to its O": {"for_each_molecule": 1.5, "mean_Å": 1.8}}, "heights_Å": [2.4, 2.5], "spacing_Å": 6.7, "hidden_share": 0.41, "widest_opening_Å": 6.2, "charge_e": -0.82, "protons_on_the_face": {"O–H": 4}, "dipole_e_Å": -0.31, "levels_from_the_vacuum_eV": {"highest_filled": -7.15, "lowest_empty": -2.1}}, {"molecules": 3, "per_nm2": 2.1, "bonds_to_the_face": {"O–Si": {"for_each_molecule": 1.0, "mean_Å": 1.66}}, "hydrogen_bonds": {"the face's O–H to its O": {"for_each_molecule": 1.0, "mean_Å": 1.79}}, "heights_Å": [2.4, 2.6, 4.8], "spacing_Å": 4.4, "hidden_share": 0.54, "widest_opening_Å": 5.1, "charge_e": -0.82, "protons_on_the_face": {"O–H": 3}, "dipole_e_Å": -0.04, "levels_from_the_vacuum_eV": {"highest_filled": -6.75, "lowest_empty": -1.86}}, {"molecules": 4, "per_nm2": 2.8, "bonds_to_the_face": {"O–Si": {"for_each_molecule": 1.0, "mean_Å": 1.65}}, "hydrogen_bonds": {"the face's O–H to its O": {"for_each_molecule": 0.5, "mean_Å": 1.79}}, "heights_Å": [2.4, 2.6, 2.9, 5.4], "spacing_Å": 3.8, "hidden_share": 0.7, "widest_opening_Å": 3.8, "charge_e": -0.83, "protons_on_the_face": {"O–H": 2}, "dipole_e_Å": -0.32, "levels_from_the_vacuum_eV": {"highest_filled": -6.86, "lowest_empty": -2.08}}, {"molecules": 5, "per_nm2": 3.4, "is": "the full layer", "bonds_to_the_face": {"O–Si": {"for_each_molecule": 1.0, "mean_Å": 1.64}}, "hydrogen_bonds": {"the face's O–H to its O": {"for_each_molecule": 0.2, "mean_Å": 1.76}}, "heights_Å": [2.3, 2.4, 3.1, 5.5, 5.7], "spacing_Å": 3.8, "hidden_share": 0.82, "widest_opening_Å": 2.8, "charge_e": -0.84, "protons_on_the_face": {"O–H": 1}, "dipole_e_Å": -0.05, "levels_from_the_vacuum_eV": {"highest_filled": -6.74, "lowest_empty": -1.71}}, {"molecules": 6, "per_nm2": 4.1, "is": "one more than the full layer", "bonds_to_the_face": {"O–Si": {"for_each_molecule": 1.0, "mean_Å": 1.65}}, "heights_Å": [3.1, 3.3, 4.0, 4.5, 4.8, 5.2], "spacing_Å": 3.1, "hidden_share": 0.91, "widest_opening_Å": 1.8, "charge_e": -0.84, "dipole_e_Å": 0.19, "levels_from_the_vacuum_eV": {"highest_filled": -6.45, "lowest_empty": -1.07}}]}, "full_layer": {"criterion": "By our own criterion the layer is full once further molecules would each gain over 0.7 eV less than the first, on average. That includes 0.2 eV, as its first molecule lies deeper than in the separate calculation on the clean face. The rest is the least limit that we use.", "molecules": 5, "per_nm2": 3.4, "count_by_each_method_among_the_listed_coverages": {"r²SCAN+rVV10": 5, "rev-vdW-DF2": 5, "optB88-vdW": 5, "HSE06-D3(BJ)": 5, "ωB97M-V": 6}}, "values": [{"quantity": "the energy of adding the first molecule", "eV": {"r²SCAN+rVV10": -0.29, "rev-vdW-DF2": -0.31, "optB88-vdW": -0.46, "HSE06-D3(BJ)": -0.38, "ωB97M-V": -0.34}, "agreement": "The slab's 5 methods with dispersion agree on the sign, and span 0.17 eV, or 59% of r²SCAN+rVV10's value."}, {"quantity": "the mean energy of adding a molecule, up to the full layer", "eV": {"r²SCAN+rVV10": -0.02, "rev-vdW-DF2": 0.01, "optB88-vdW": -0.15, "HSE06-D3(BJ)": -0.04, "ωB97M-V": -0.09}, "agreement": "The slab's 5 methods with dispersion lie on both sides of zero, and span 0.16 eV."}], "structure": {"about": "The full layer as r²SCAN+rVV10 relaxed it, in Å, without the hydrogens on carbon. The vacuum lies along +z.", "cell_in_the_plane": [[12.05, 0.0], [-0.18, 12.04]], "molecules": ["C 14.79 2.59 16.15; C 14.47 1.48 17.14; C 12.97 1.24 17.27; C 12.36 0.68 16.02; O 11.04 0.98 15.88; O 12.96 0.03 15.20", "C 3.34 6.55 17.11; C 4.64 6.21 16.41; C 5.85 6.50 17.30; C 7.17 6.06 16.74; O 7.18 6.04 15.39; O 8.16 5.80 17.39", "C 10.11 10.37 17.95; C 9.23 9.17 17.63; C 8.61 9.27 16.24; C 7.49 10.24 16.13; O 7.15 10.46 14.83; O 6.89 10.75 17.04", "C 8.17 2.83 20.26; C 7.56 1.64 19.52; C 7.71 1.75 18.01; C 6.82 2.78 17.39; O 7.05 3.01 16.06; O 5.96 3.40 17.94", "C 11.70 5.97 20.62; C 11.16 5.12 19.48; C 11.80 5.51 18.16; C 11.25 4.78 16.98; O 11.71 5.22 15.78; O 10.48 3.85 17.02"], "atoms_of_the_face_that_they_are_bonded_to": "Si 5.87 11.40 14.39; Si 10.22 0.76 14.46; Si 8.52 5.65 14.50; Si 7.31 2.00 14.81; Si 11.28 6.49 14.84"}, "run_times": ["search for a layer's packing with the learned potential PET-MAD and D3(BJ), 7 runs (114 to 192 atoms): 2 to 592 s each on 32 vCPUs (Intel Xeon).", "r²SCAN+rVV10 relaxation, with the learned potential PET-MAD choosing the steps, 4 runs (101 to 145 atoms): 21 to 153 s each on 16 vCPUs (AMD EPYC, Intel Xeon).", "r²SCAN+rVV10 single point, with a search for lower electronic states, 9 runs (101 to 167 atoms): 56 to 157 s each on 16 vCPUs (AMD EPYC, Intel Xeon).", "anneals by molecular dynamics, and relaxations with a learned potential, and not DFT, 6 runs (112 to 167 atoms): 121 to 228 s each on one shared H100.", "r²SCAN+rVV10 start of a relaxation, with the learned potential PET-MAD choosing the steps, 30 runs (112 to 167 atoms): 31 to 232 s each on 16 vCPUs (AMD EPYC, Intel Xeon).", "r²SCAN+rVV10 relaxation of a molecule in the DFT code, with the learned potential PET-MAD choosing the steps, 2 runs (3 to 14 atoms): 38 to 39 s each on 8 vCPUs (Intel Xeon).", "r²SCAN+rVV10 single point of a molecule in the DFT code, with a search for lower electronic states, 2 runs (3 to 14 atoms): 39 to 53 s each on 8 vCPUs (Intel Xeon).", "search for a layer's weakest molecule with the learned potential PET-MAD and D3(BJ) (166 atoms): 103 s on 16 vCPUs (Intel Xeon).", "rev-vdW-DF2 single point, with a search for lower electronic states, 8 runs (101 to 167 atoms): 34 to 191 s each on 16 vCPUs (AMD EPYC, Intel Xeon).", "optB88-vdW single point, with a search for lower electronic states, 8 runs (101 to 167 atoms): 46 to 193 s each on 16 vCPUs (AMD EPYC, Intel Xeon).", "HSE06-D3(BJ) single point, with a search for lower electronic states (101 atoms): 19 s on one H200.", "ωB97M-V single point, with a search for lower electronic states (101 atoms): 29 s on one H200.", "HSE06-D3(BJ) single point, with a search for lower electronic states, 7 runs (112 to 167 atoms): 168 to 586 s each on 16 vCPUs (AMD EPYC, Intel Xeon).", "ωB97M-V single point, with a search for lower electronic states, 7 runs (112 to 167 atoms): 516 to 1,706 s each on 16 vCPUs (AMD EPYC, Intel Xeon).", "rev-vdW-DF2 single point of a molecule in the DFT code, with a search for lower electronic states, 2 runs (3 to 14 atoms): 8 to 67 s each on 8 vCPUs (AMD EPYC, Intel Xeon).", "optB88-vdW single point of a molecule in the DFT code, with a search for lower electronic states, 2 runs (3 to 14 atoms): 9 to 69 s each on 8 vCPUs (AMD EPYC, Intel Xeon).", "HSE06-D3(BJ) single point of a molecule in the DFT code, with a search for lower electronic states, 2 runs (3 to 14 atoms): 9 to 43 s each on 8 vCPUs (AMD EPYC, Intel Xeon).", "ωB97M-V single point of a molecule in the DFT code, with a search for lower electronic states, 2 runs (3 to 14 atoms): 31 to 146 s each on 8 vCPUs (AMD EPYC, Intel Xeon)."]}